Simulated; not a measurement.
{"formula": "BaAs2S4", "space_group": "P1", "property": "Bader charges", "method": {"name": "r²SCAN+rVV10, with Bader's analysis of the density", "program": "our DFT code", "known_error": "In our tests on over 100 crystals, our DFT code's and VASP's mean charges of an element differed by 0.01 e in the median, and by about 0.3 e at most, in perchlorates, where our DFT code's match a calculation with all the electrons."}, "notes": ["Sites are numbered by element in the order of the structure's list, and are given only where an element's atoms differ by 0.05 e or more.", "A Bader charge is not an oxidation state: in a salt it's usually smaller, and in an alloy it also counts how the atoms share the space.", "Our own script averages the atoms' charges, and gives any maximum of the density on a bond between two like atoms of a non-metal or metalloid to those atoms.", "The remaining notes are on the crystal's structure and ground state.", "The gap in r²SCAN+rVV10 is typically 20 to 30% too narrow, by our tests."], "caution": "The crystal's structure or ground state is in some doubt; see the notes after the results.", "structure": {"cell": {"a": 5.778, "b": 5.642, "c": 6.16, "alpha": 102.88, "beta": 89.36, "gamma": 104.34}, "sites": [["Ba", "1a", 0, 0, 0], ["As", "1a", 0.5299, 0.319, 0.6754], ["As", "1a", 1.0403, 0.572, 0.4651], ["S", "1a", 0.1385, 0.2231, 0.55], ["S", "1a", 0.5023, 0.95, 0.747], ["S", "1a", 0.675, 0.3106, 0.3256], ["S", "1a", 1.2056, 0.5906, 0.1484]], "relaxed_in": "r²SCAN+rVV10", "starting_structure": "a calculated one from the Alexandria database"}, "values": {"mean_charges_e": {"Ba": 1.53, "As": 0.8, "S": -0.78}, "charges_of_unlike_sites_e": {"S1": -0.72, "S2": -0.87, "S3": -0.68, "S4": -0.87}, "mean_basin_volumes_Å3": {"Ba": 28.1, "As": 21.1, "S": 29.6}}, "ground_state": {"method": "r²SCAN+rVV10", "program": "our DFT code", "energy_above_hull_meV_per_atom": 67, "magnetic_order": "none"}, "notes_on_the_results": {"notes": ["The remaining notes are on the crystal's structure and ground state.", "The crystal's relaxation moved far from the starting structure.", "The crystal lies 67 meV per atom above another structure of this formula, one built by analogy with a form of BaSb₂S₄, in space group P2_1/c."]}, "run_times": {"this_property": ["Our DFT code, r²SCAN+rVV10 single point with Bader charges (7 atoms, 210 k-points): 13 s on 16 vCPUs (AMD EPYC)."]}}